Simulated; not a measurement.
{"material": "amorphous Ge₆₀Ta₄₀ oxide", "nominal_atomic_percent": {"Ge": 18.75, "O": 68.75, "Ta": 12.5}, "how_its_cells_were_made": "The learned potential PET-MAD-S 1.6 cooled 6 melts of about 96 atoms (starting temperature 3800 to 4400 K) at 85 to 97 K/ps, with its pressure corrected to DFT's, to 45% of their starting temperature, and then to 300 K in a few ps. VASP, in r²SCAN+rVV10 without spin, then relaxed each glass's atoms and volume at 0 K. Springs kept the hot anions from pairing. So fast a quench leaves more disorder than a real glass has, and the composition may really crystallise or unmix.", "cell": "Number 6 of 6. One cell's values scatter about the glass's.", "atoms_in_the_cell": {"Ge": 18, "O": 66, "Ta": 12}, "structure": {"method": "A learned potential's quench, last relaxed in r²SCAN+rVV10 by our DFT code.", "cubic_cell_side_angstrom": 11.147, "positions_angstrom": {"Ge": [[6.74, 9.24, 6.76], [0.72, 2.51, 10.46], [9.01, 7.19, 7.62], [4.84, 5.71, 8.16], [6.17, 9.35, 9.92], [10.5, 8.38, 4.14], [8.32, 9.95, 0.84], [4.75, 7.74, 2.4], [1.07, 4.13, 1.94], [7.91, 0.94, 3.02], [7.76, 7.15, 3.28], [2.61, 4.73, 9.62], [3.81, 7.46, 10.72], [1.53, 8.72, 6.29], [10.35, 2.48, 3.7], [5.26, 3.14, 9.74], [3.97, 3.71, 2.88], [0.81, 11.1, 4.76]], "O": [[0.04, 1.52, 4.91], [7.92, 0.94, 4.76], [9.71, 11.09, 6.81], [1.82, 10.9, 1.32], [6.52, 7.88, 2.31], [5.17, 6.25, 6.56], [4.22, 11.01, 6.37], [3.83, 3.8, 10.54], [0.1, 7.89, 5.67], [9.61, 1.35, 2.61], [6.01, 4.52, 8.85], [4.93, 0.16, 3.61], [6.96, 2.33, 2.52], [0.08, 5.28, 1.14], [9.33, 8.68, 1.49], [2.6, 8.75, 10.5], [8.94, 3.71, 3.87], [7.48, 10.57, 2.28], [5.82, 9.01, 5.3], [1.05, 4.0, 9.6], [0.69, 10.02, 9.68], [8.75, 8.2, 4.23], [9.06, 2.92, 6.45], [1.16, 10.44, 6.34], [8.62, 0.36, 0.08], [9.07, 6.33, 10.9], [5.6, 4.44, 2.83], [0.43, 3.69, 3.49], [10.42, 7.61, 8.53], [11.02, 7.24, 2.95], [6.07, 11.07, 9.65], [8.72, 3.32, 0.83], [7.73, 9.02, 10.59], [8.02, 1.52, 8.53], [2.43, 11.13, 4.01], [2.92, 8.63, 5.25], [3.64, 2.11, 2.31], [4.94, 6.79, 9.5], [1.93, 8.03, 7.83], [5.08, 8.72, 11.09], [8.59, 3.94, 9.46], [8.57, 5.92, 2.28], [3.33, 4.84, 8.02], [10.9, 10.04, 3.82], [3.95, 6.79, 1.19], [6.77, 11.0, 6.98], [6.55, 4.0, 5.83], [9.18, 5.84, 6.48], [3.48, 10.7, 8.96], [8.34, 8.6, 6.82], [6.51, 2.46, 10.68], [5.73, 8.96, 8.19], [0.93, 2.65, 1.03], [7.19, 5.92, 4.44], [7.64, 6.65, 8.58], [3.92, 4.05, 4.64], [1.91, 1.34, 10.0], [2.71, 4.67, 2.16], [4.08, 0.05, 0.44], [6.69, 5.01, 0.48], [4.61, 6.76, 3.88], [10.32, 1.99, 10.0], [4.77, 2.1, 8.4], [2.36, 6.38, 10.14], [0.26, 7.72, 0.02], [3.96, 9.25, 2.75]], "Ta": [[4.94, 0.26, 8.14], [8.39, 1.03, 6.66], [4.22, 10.0, 4.81], [7.73, 5.4, 10.04], [5.29, 5.34, 4.88], [3.53, 0.22, 2.23], [8.44, 2.0, 10.27], [7.54, 4.1, 1.96], [2.37, 10.77, 10.64], [8.34, 4.38, 5.61], [10.25, 6.92, 1.2], [0.88, 8.22, 9.45]]}}, "density": {"method": "The volume that VASP's r²SCAN+rVV10 gave after the learned potential's quench.", "known_error": "It was 4% from the measured density (root mean square) in 45 oxide glasses and dense films.", "g_per_cm3": 5.44}, "thermal_conductivity": {"method": "Calculated by the harmonic theory of Allen and Feldman, in r²SCAN+rVV10 without spin, by our plane-wave PAW DFT code. That relaxed the cell's atoms again at its volume, to 0.003 eV/Å, and found its force constants by perturbation theory, at 500 eV and Γ. They were interpolated to 4×4×4 wavevectors, with the long-ranged forces of the Born charges. A mode's diffusivity sums its couplings to the others by the heat flux, and we gave that sum's delta function a Gaussian's standard deviation of 1.2 meV, which is four spacings of the lower half of the modes. The modes have Bose–Einstein statistics, and the structure is frozen at every temperature. Anharmonicity, the long free paths of sound waves, any electrons' heat and a film's interfaces are left out.", "known_error": "It usually reads low, and it failed its check on films. For about 55 bulk oxide glasses at room temperature, it gave a median 0.8 of the measured value, and 0.65 to 1.1 for eight in ten. About a quarter of those were measured as diffusivities, which we multiplied by our own heat capacities. For 19 oxide and nitride films the median was 0.8 too, but that range was 0.5 to 1.6, and it predicted the changes between one laboratory's films no better than assuming none. In–Zn and In–Ga–Zn oxides read 0.45 to 0.75, and no oxide of Hf or Zr could be checked. Other temperatures are nearly unchecked, and the cold values can be much lower still, as Si₃N₄'s was at 100 K.", "at_300_k_w_per_m_k": 0.567, "along_x_y_and_z_at_300_k_w_per_m_k": [0.523, 0.584, 0.594], "by_temperature_w_per_m_k": {"100 K": 0.331, "150 K": 0.427, "200 K": 0.489, "250 K": 0.534, "300 K": 0.567, "400 K": 0.613, "500 K": 0.641, "600 K": 0.658}}, "dielectric_response": {"method": "Perturbation theory in r²SCAN+rVV10 by our DFT code, on a shifted 2×2×2 mesh, with the ions' part from the harmonic modes at Γ. One soft mode can dominate that part in a cell.", "known_error": "These weren't themselves checked against measurements. In 356 oxide cells both constants were a median 2% above those of a method in VASP, whose static constant erred by about 25% against measured oxides. That one was 1.6 to 1.8 times too high for five of nine films with much La or Zr, and only 0.4 to 0.6 of the four highest measured constants, those of Nb₂O₅, SrTa₂O₆, LaLuO₃ and a bismuth borate.", "electronic_dielectric_constant": 3.34, "static_dielectric_constant": 9.54, "mean_born_charges_e": {"Ge": 3.6, "O": -2.0, "Ta": 5.61}}, "run_times": ["r²SCAN+rVV10 relaxation, perturbation theory with a field and Allen–Feldman sums in our DFT code (96 atoms): 563 s on 16 vCPUs (AMD EPYC)."]}